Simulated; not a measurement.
{"formula": "Hf3Zr2TaN6", "space_group": "C2/m", "property": "optical response and colour of a metal", "method": {"name": "r²SCAN", "program": "dft", "known_error": "In our tests on 21 metals, its reflectance near 633 nm missed the measured one by 4 percentage points in the median, but by 19 to 28 in copper, TiN and AuAl₂, and in an earlier test by 38 in VN."}, "notes": ["The spectrum is that of independent particles, without local fields or spin–orbit coupling. The free electrons' damping isn't calculated, but taken as 0.1 eV. The transitions between bands are smeared by 0.1 eV, and their lifetimes, which would smooth peaks and dips, are left out.", "A reflectance is a flat surface's at normal incidence, and the colour is that of its mirror reflection in daylight. They and ε are means over polarisations. The film is free-standing and has that mean ε, and the sunlight is AM1.5G. The sphere is far smaller than the wavelength, and a value for a range is a mean over photon energy.", "The lowest plasmon is taken as the first energy at which ε₁ rises through zero with an ε₂ under 2, or under 5 if that zero is sharp. The strongest peak of energy loss can lie far higher."], "structure": {"cell": {"a": 5.532, "b": 9.576, "c": 5.554, "beta": 109.29}, "sites": [["Hf", "2a", 0, 0, 0], ["Hf", "4g", 0, 0.3342, 0], ["Zr", "4h", 0, 0.1662, 0.5], ["Ta", "2d", 0, 0.5, 0.5], ["N", "4i", 0.2561, 0, 0.7598], ["N", "8j", 0.2488, 0.1657, 0.242]], "relaxed_in": "r²SCAN", "starting_structure": "a calculated one from the Alexandria database"}, "values": {"unscreened_plasma_energy_of_free_electrons_eV": 7.02, "least_unscreened_plasma_energy_over_polarisations_eV": 6.37, "polarisation_of_plasmon_and_onset": "in the direction in which the crystal conducts best", "lowest_plasmon_eV": 3.69, "interband_onset_eV": null, "width_of_clear_window_above_plasmon_eV": 0.0, "reflectance_percent": {"450 nm": 79, "550 nm": 87, "633 nm": 90, "650 nm": 91}, "permittivity_at_633_nm": {"ε1": -19, "ε2": 4.7}, "interband_ε2": {"0.5 eV": 122, "0.75 eV": 72, "1 eV": 40, "1.25 eV": 17, "1.5 eV": 9.2, "2 eV": 3.8, "3 eV": 1.8, "5 eV": 2.5}, "plasmonic_quality_−ε1/ε2_at_633_nm": 4.0, "colour_CIELAB": {"L*": 95, "a*": -1, "b*": 6, "C*": 6}, "sunlight_absorbed_by_an_opaque_piece_percent": 13, "daylight_through_a_10_nm_film_percent": 47, "width_of_hyperbolic_range_eV": 0.0, "absorption_of_a_small_sphere_in_water_um2_per_um3": {"400 to 700 nm": 43, "700 to 1350 nm": 1.1}, "mean_interband_ε2_from_800_to_2500_nm": 43}, "ground_state": {"method": "r²SCAN", "program": "dft", "energy_above_hull_meV_per_atom": 101, "magnetic_order": "none"}, "notes_on_the_results": {"notes": ["The free electrons' plasma energy is 7.02 eV (7.4 at 9° from a, 7.2 along b and 6.4 nearly perpendicular to the ab plane). The plasmon is given for light polarised in the direction in which the crystal conducts best. With the transitions between bands, the lowest plasmon lies at 3.69 eV, where that polarisation's ε₁ rises through zero and ε₂, with the free electrons' part, is 1.5.", "For light polarised in the direction in which the crystal conducts best, the ε₂ of the transitions between bands is already over 1 at 0.3 eV, the lowest energy that is looked at, so no onset is given. It is over 1 at the plasmon, so no clear window, in which it would stay under 1, opens there.", "At 633 nm, depending on the polarisation, the reflectance runs from 87 to 92%, a contrast of 4 points by the unrounded values.", "Between 0.5 and 5 eV, a small sphere of it in water absorbs with its most prominent peak at 3.08 eV, where its cross-section for each volume is 171 μm² per μm³ and ε is −3.3 + 1.7i for the polarisation that absorbs most. The sphere's plasmon needs ε₁ near −3.5 and a small ε₂.", "From 0.68 eV to 0.74 eV, ε₁ is negative for one polarisation and positive for another. But to count as hyperbolic it has to be larger in size than ε₂ in both, and no such range is 0.05 eV wide. Within that stretch it comes nearest at 0.72 eV, where ε is −151 + 66i along b and 7.1 + 109i perpendicular to the ab plane."]}, "run_times": {"this_property": ["r²SCAN single point with independent-particle optics (12 atoms, 8×8×8 k-mesh, 151 bands, k·p interpolation between the k-points): 68 s on 16 vCPUs (AMD EPYC)."]}}